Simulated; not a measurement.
{"formula": "Ba2CaMnFe2F14", "space_group": "C2/c", "property": "orbital make-up of the electronic states", "method": {"name": "r²SCAN+U (U = 1.7 eV on Mn and 2.5 eV on Fe), with Löwdin's projections of the states", "program": "our DFT code", "known_error": "In our tests on eleven compounds of Cr to Ni, VASP's U, which acts on other orbitals than our DFT code's, gave the d states 1 to 9 points more of the valence edge, in one made the lowest empty state another band's, and moved the d states' centre up by up to 0.4 eV and the anion's p down by up to 0.6 in the five where those were compared, while another choice of orbitals often changes a share by 10 to 60% of itself."}, "notes": ["Our DFT code projects the states on free atoms' orbitals, made orthogonal by Löwdin's method, and our own script averages over energy, so counts and shares are approximate.", "A shell's centre is the mean energy of the middle 80% of its filled states, over all its element's atoms, and its marks are the means around their 10% and 90% points. Its count includes its share of the bonds, so a formally empty shell has one too.", "What a shell has below the lowest energy that is counted, as in the 2s bands of N, O and F, is left out, so its count can be short.", "Energies are from the valence-band top, and states are counted down to −12 eV, or −17 for Ba 5p. A shell may have gaps between its marks, so its centre is a mean and needn't be a level. Weight in a distant band can pull a mark far out, and the centre too.", "The U lowers the filled states of the shell that it acts on and raises the empty ones, so these figures depend on its size.", "The shares of the highest filled and the lowest empty state are means over any states that are degenerate with them. Those within 0.3 eV can differ, since a flatter band nearby can outweigh that state.", "The rest of the states lies in shells that aren't named, such as most elements' outer s, or in no orbital, as between the atoms. Most metals' empty p shells aren't projected on, so their neighbours' counts and shares take in part of that weight.", "The empty d shells of Ba and Ca are projected on for the shares, and not for the counts.", "The d shells of Ba and Ca are wide enough to take in part of the neighbours' states, so their weight in the filled states can be too high.", "These states are calculated without spin–orbit coupling, which would split Ba 5p.", "The remaining notes are on the crystal's structure and ground state.", "In our tests on five chlorides and bromides, the gap in r²SCAN with a U was up to 1.5 eV too narrow. We have tested no fluoride, whose gap may be several eV too narrow.", "r²SCAN+U can choose the wrong magnetic order, or give one to a crystal that really has none."], "caution": "The crystal's structure or ground state is in some doubt; see the notes after the results.", "values": {"filled_shells": {"Ba 5p": {"electrons_per_atom": 6.0, "centre_eV": -11.36, "lower_mark_eV": -11.5, "upper_mark_eV": -10.5}, "Mn 3d": {"electrons_per_atom": 5.1, "centre_eV": -1.9, "lower_mark_eV": -5.1, "upper_mark_eV": -0.2}, "Fe 3d": {"electrons_per_atom": 5.5, "centre_eV": -7.17, "lower_mark_eV": -8.3, "upper_mark_eV": -3.3}, "F 2p": {"electrons_per_atom": 5.7, "centre_eV": -4.33, "lower_mark_eV": -6.0, "upper_mark_eV": -3.1}}, "shares_within_0.3_eV_of_the_valence_band_top_percent": {"Mn 3d": 66, "F 2p": 27, "Fe 3d": 3, "the rest": 3}, "shares_within_0.3_eV_of_the_conduction_band_bottom_percent": {"Fe 3d": 92, "F 2p": 7}, "shares_of_the_highest_filled_state_percent": {"Mn 3d": 66, "F 2p": 27, "Fe 3d": 3, "the rest": 3}, "shares_of_the_lowest_empty_state_percent": {"Fe 3d": 93, "F 2p": 6}, "other_spins_edge_below_the_valence_band_top_eV": 2.14, "other_spins_edge_above_the_conduction_band_bottom_eV": 3.31, "top_and_bottom_have_opposite_spins": false}, "structure": {"cell": {"a": 13.727, "b": 5.388, "c": 14.984, "beta": 91.39}, "sites": [["Ba", "8f", 0.1921, 0.4522, 0.1221], ["Ca", "4e", 0, 0.9428, 0.25], ["Mn", "4a", 0, 0, 0], ["Fe", "8f", 0.1192, 0.4947, 0.3761], ["F", "8f", 0.0106, 0.4029, 0.6565], ["F", "8f", 0.0557, 0.0957, 0.1226], ["F", "8f", 0.085, 0.3223, 0.4839], ["F", "8f", 0.126, 0.2161, 0.2966], ["F", "8f", 0.1279, 0.2014, 0.9517], ["F", "8f", 0.161, 0.2869, 0.7778], ["F", "8f", 0.2528, 0.4436, 0.4108]], "relaxed_in": "r²SCAN+U (U = 1.7 eV on Mn and 2.5 eV on Fe)", "starting_structure": "a calculated one from the Materials Project"}, "ground_state": {"method": "r²SCAN+U", "program": "our DFT code", "energy_above_hull_meV_per_atom": 0, "magnetic_order": "ferrimagnetic", "kind_of_order_is_decided_in_this_method": false}, "notes_on_the_results": {"notes": ["The highest energy at which Ba 5p holds most of the states is −11.21 eV, and the next band begins 2.80 eV above that.", "The remaining notes are on the crystal's structure and ground state.", "The magnetic order is undecided, since the lowest states are too close to rank with confidence."]}, "run_times": {"this_property": ["Our DFT code, r²SCAN+U single point with density of states, 2 runs (40 atoms, 75 k-points, 484-point k-mesh for the density of states, spin-polarised): 6.6 to 10 min each on 16 vCPUs (Intel Xeon).", "Of these, the runs added for the analysis of the shells (methods run: r²SCAN+U) used 1.8 vCPU-hours.", "Of these, the runs added for the analysis of the band edges (methods run: r²SCAN+U) used 2.8 vCPU-hours.", "A calculation may also rest on runs that weren't added for it."]}}